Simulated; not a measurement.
{"property": "hyperfine couplings of a paramagnetic defect, as ESR and ENDOR would see them", "host": "β-Ga₂O₃", "formula": "Ga2O3", "defect": "Fe on a site of Ga next to Zr on a site of Ga", "symbol": "Fe_Ga–Zr_Ga", "charge": 1, "spin_S": "5/2", "lies_on": "site 2 of Ga's 2 kinds (6 O at a mean 2.00 Å in the crystal) and site 2 of Ga's 2 kinds (6 O at a mean 2.00 Å in the crystal)", "method": "Every coupling is calculated by DFT, and not measured, in the plane-wave PAW program VASP 6.6.1 (a patched build), with the tensors as in Szász, Hornos, Marsman and Gali (Phys. Rev. B 88, 075202). Each is under its method's name: the screened hybrid HSE06; DD-PBE0, an unscreened hybrid with a share of 1/ε∞ = 0.265 of exact exchange (with ε∞ from r²SCAN in our DFT code); the meta-GGA r²SCAN; or the GGA PBEsol. With less exact exchange a trapped carrier tends to spread further. The cell has 170 sites, on r²SCAN's lattice from our DFT code, with the Γ point alone, a cutoff of 405 eV and the PAW files Fe_pv, Ga_d_GW, O and Zr_sv_GW. The starting structure and the spin came from an earlier search over sites, shapes and spins, in r²SCAN and HSE06 in our DFT code. HSE06 relaxed it at that spin, aiming at forces under 0.05 eV/Å. Each method was then made self-consistent at that one structure and spin, from HSE06's orbitals. The contact term includes VASP's perturbative term for the core's polarisation at Fe and O, which VASP finds with a GGA's potential in every method. It leaves out the frozen core's polarisation at Ga and Zr. No zero-field splitting is given, since this method can't give one for spins on heavier atoms or on separate anions. The calculation is scalar-relativistic, with no spin–orbit coupling, and so has no g shift and no orbital term. It has no vibrations either. Nuclear spins, moments and abundances are from EasySpin's table, after Stone (IAEA INDC(NDS)-0658 and 0650).", "lab_check": "For transition-metal guests' own nuclei, the method missed its check against 28 measured couplings: HSE06's median error in a coupling's size was 39%, with 8 within 30%. DD-PBE0's was 39%, r²SCAN's 51% and PBEsol's 48%. Even the 16 d³ and d⁵ ions of V to Fe, which have little orbital moment, were all too small in size in HSE06, by 30 to 57%. The 5 d⁷ and d⁸ ions of Co, Ni and Cu, whose orbital term is left out, were all too large, by 15 to 216%. For nuclei other than transition-metal guests' own, the method passed its check against 73 measured couplings of 45 centres: HSE06's median error in a coupling's size was 7%, with 65 within 30%. DD-PBE0's was 7%, r²SCAN's 10% and PBEsol's 19%. HSE06's median error in 16 measured quadrupole couplings' sizes was 8%, and 58 of 71 centres had the point group of their source's model. Signs weren't checked, and many of the measured values were read from abstracts or from others' tables. Another 8 measured centres have no finished calculation.", "known_error": "In tests in HSE06 on a few centres, the largest coupling of the atom with the most spin changed by up to 7% in a cell twice as large (5 centres, in SiC, AlN, Si₃N₄ and HfO₂), by up to 3% with a higher cutoff and finer grids (9 centres), and by under 1% when relaxed further (10). In the first two of those tests, weaker couplings changed by up to 11% and 6%. All of those were at the Γ point. For five more centres in smaller cells of InGaZnO₄, In₂O₃ and ZnO, three of them at a mean-value point, the higher cutoff and finer grids changed none by over 4%. In narrower gaps the spin reaches further, and the errors are larger: for Se⁺ in Si, in PBEsol, 512 sites on a mesh changed the nearest Si's coupling by about 20%, and a weaker one by over a factor of two. Each PAW file was tested on a few small radicals or free ions, against all-electron X2C in PySCF in the same functional, with the coupling's operator by our own code. Each isotope below has VASP's error in a for the worst test with s-like spin, and for the worst with pure p or d spin, whose a comes from polarisation alone, where there was such a test. Those errors are percentages of the all-electron HSE06 value, and a positive one lies on the side away from zero. With p or d spin, much of r²SCAN's and PBEsol's difference from HSE06 in a is this error in the core's treatment, so b and the atoms' spins compare the functionals more fairly. The field gradients weren't tested in that way. Quadrupole couplings of B, Zn, Ga, Ge and In may be somewhat off. Searching 61 defects again, with three times the random moves, found a lower state at 7 of their 183 stable charges (4%).", "definitions": "Couplings are for H = S·A·I, with the state's whole spin S, and include the sign of the isotope's magnetic moment. The isotropic part a is the contact term. The axial part b is half of the dipolar principal value of largest size, so an axial tensor has a + 2b along its axis and a − b across it. At g = 2, 28.0 MHz splits a line by 1 mT. Vzz is the electric field gradient's principal value of largest size, and η is |Vxx − Vyy|/|Vzz|. In the methods other than HSE06, b and Vzz are from the principal values whose axes lie nearest to HSE06's. An atom's spin is the net spin, in electrons, of all the space that is nearer to it than to any other atom, so a vacancy's is shared among its neighbours. The parts by angular momentum are those within its PAW sphere, which misses much of a diffuse orbital and can take in some of a neighbour's. Places are in Å from the defect's middle. They and the axes are in the Cartesian frame of the primitive cell below. A small v is a vacancy.", "notes": ["Spin lies in the d shell of Fe. Except in high-spin d⁵ and octahedral d³, the missing orbital term can change its couplings by up to a factor of three, or even their sign.", "A small a of Zr is rough, and wasn't used in finding the point group. The couplings were calculated with VASP's fine grid doubled. "], "structure_in_HSE06": {"in_words": "One Zr lies on a 6-fold site of Ga, with 6 O at 2.01 to 2.17 Å. One Fe lies on a 6-fold site of Ga, with 6 O at 1.92 to 2.18 Å. Those two atoms are 3.13 Å apart.", "atoms_as_element_x_y_z_spin": ["Zr 0.00 1.56 -0.03 0.00", "Fe 0.00 -1.56 0.03 4.30", "O 0.36 -3.05 -1.14 0.16", "O -1.93 -1.46 -0.31 0.11", "O 0.37 -0.03 -1.21 0.10", "O 0.35 3.19 -1.18 0.00", "O -2.01 1.56 -0.33 0.00", "O -0.14 -3.03 1.46 0.09", "O 1.92 -1.46 0.74 0.09", "O 1.98 1.57 0.72 0.00", "O -0.14 0.04 1.49 0.07", "O -0.15 3.13 1.47 0.00"]}, "spin_on_all_atoms_by_element": {"HSE06": {"Fe": 4.3, "Ga": 0.03, "O": 0.66, "Zr": 0.0}, "DD-PBE0": {"Fe": 4.32, "Ga": 0.03, "O": 0.65, "Zr": 0.0}, "r²SCAN": {"Fe": 4.19, "Ga": 0.04, "O": 0.76, "Zr": 0.0}, "PBEsol": {"Fe": 4.05, "Ga": 0.06, "O": 0.89, "Zr": 0.01}}, "isotopes": {"⁵⁷Fe": {"I": "1/2", "γ/2π_MHz/T": 1.379, "natural_abundance_percent": 2.119, "tests_on_radicals": {"with pure d spin": {"all_electron_a_in_HSE06_MHz": -40.0, "VASP's_error_percent": {"HSE06": -3, "r²SCAN": 23, "PBEsol": 2}}}}, "⁹¹Zr": {"I": "5/2", "γ/2π_MHz/T": -3.975, "Q_barn": -0.176, "natural_abundance_percent": 11.22, "tests_on_radicals": {"with pure d spin": {"all_electron_a_in_HSE06_MHz": 241, "VASP's_error_percent": {"HSE06": 16, "r²SCAN": 58}}, "with s-like spin": {"all_electron_a_in_HSE06_MHz": -255, "VASP's_error_percent": {"HSE06": -12, "r²SCAN": -9, "PBEsol": -10}}, "VASP's_error_in_b_in_HSE06_percent": 0}}, "¹⁷O": {"I": "5/2", "γ/2π_MHz/T": -5.774, "Q_barn": -0.0256, "natural_abundance_percent": 0.038, "tests_on_radicals": {"with s-like spin": {"all_electron_a_in_HSE06_MHz": -275, "VASP's_error_percent": {"HSE06": 3, "r²SCAN": 15, "PBEsol": 6}}, "with pure p spin": {"all_electron_a_in_HSE06_MHz": -58.8, "VASP's_error_percent": {"HSE06": 5, "r²SCAN": 69, "PBEsol": 19}}, "VASP's_error_in_b_in_HSE06_percent": 2}}, "⁶⁹Ga": {"I": "3/2", "γ/2π_MHz/T": 10.248, "Q_barn": 0.171, "natural_abundance_percent": 60.108, "tests_on_radicals": {"with s-like spin": {"all_electron_a_in_HSE06_MHz": 1783, "VASP's_error_percent": {"HSE06": -1, "r²SCAN": -3, "PBEsol": 0}}, "with pure p spin": {"all_electron_a_in_HSE06_MHz": -310, "VASP's_error_percent": {"HSE06": 22, "r²SCAN": 31, "PBEsol": 5}}, "VASP's_error_in_b_in_HSE06_percent": -2}}}, "about_the_shells": "No symmetry was imposed on the runs. The approximate point group has those of the crystal's operations that keep the nearby atoms within 0.07 Å (0.2 Å in a flexible network, if its bonds match), and the main spins and their couplings within 15%, in HSE06 or on a mesh if one was run. Spins and tensors are averaged over it, since the supercell and its k-point often have less symmetry than the defect. Where they split like nuclei by more than that, the group found is too low. A shell is the nuclei of one element that lie about as far from the defect's middle and whose principal values match within about 5% of the largest, by symmetry or by chance. Its values are their mean, and its place, neighbours and axis are those of one of them. Only the defect's own atoms, those with the most spin and the most strongly coupled are given, and none that lies nearly as close to the defect's image in the next cell. The values are for one frozen structure, whose spin can be gathered on fewer atoms than ESR finds. A real centre that hops or tunnels between like distortions shows their average, and one on another of the host's sites may differ.", "approximate_point_group": "C1", "shells": [{"nucleus": "⁵⁷Fe", "count": 1, "role": "the defect's own and the one with the most spin in HSE06", "place_Å": "0.00 -1.56 0.03", "neighbours": "6 O at 1.92 to 2.18 Å", "spin_on_each_atom": {"HSE06": 4.304, "DD-PBE0": 4.316, "r²SCAN": 4.192, "PBEsol": 4.046}, "spin_in_its_sphere_in_HSE06": {"s": 0.012, "p": 0.021, "d": 4.233}, "isotropic_a_MHz": {"HSE06": -20.9, "DD-PBE0": -21.3, "r²SCAN": -16.8, "PBEsol": -16.5}, "core's_part_of_a_in_HSE06_MHz": -30.0, "axial_b_MHz": {"HSE06": 0.08, "DD-PBE0": 0.07, "r²SCAN": 0.12, "PBEsol": 0.17}, "principal_values_in_HSE06_MHz": [-21.0, -21.0, -20.8], "axis_of_b_in_HSE06": "-0.17 0.97 -0.18"}, {"nucleus": "⁹¹Zr", "count": 1, "role": "the defect's own", "place_Å": "0.00 1.56 -0.03", "from_the_nearest_atom_with_the_most_spin_Å": 3.13, "neighbours": "6 O at 2.01 to 2.17 Å", "spin_on_each_atom": {"HSE06": 0.001, "DD-PBE0": 0.001, "r²SCAN": 0.003, "PBEsol": 0.007}, "spin_in_its_sphere_in_HSE06": {"s": 0.001}, "isotropic_a_MHz": {"HSE06": -1.23, "DD-PBE0": -1.18, "r²SCAN": -1.36, "PBEsol": -2.19}, "axial_b_MHz": {"HSE06": -0.22, "DD-PBE0": -0.21, "r²SCAN": -0.23, "PBEsol": -0.28}, "principal_values_in_HSE06_MHz": [-1.67, -1.15, -0.89], "axis_of_b_in_HSE06": "-0.07 0.98 0.17", "quadrupole_coupling_eQVzz/h_MHz": {"HSE06": -31.2, "DD-PBE0": -31.3, "r²SCAN": -30.9, "PBEsol": -29.8}, "η_in_HSE06": 0.49}, {"nucleus": "¹⁷O", "count": 1, "place_Å": "0.36 -3.05 -1.14", "from_the_nearest_atom_with_the_most_spin_Å": 1.92, "neighbours": "2 Ga at 1.84 to 1.95 Å and 1 Fe at 1.92 Å", "spin_on_each_atom": {"HSE06": 0.157, "DD-PBE0": 0.155, "r²SCAN": 0.179, "PBEsol": 0.203}, "spin_in_its_sphere_in_HSE06": {"s": 0.009, "p": 0.125}, "isotropic_a_MHz": {"HSE06": -14.0, "DD-PBE0": -14.0, "r²SCAN": -16.4, "PBEsol": -13.7}, "core's_part_of_a_in_HSE06_MHz": 4.2, "axial_b_MHz": {"HSE06": -2.64, "DD-PBE0": -2.65, "r²SCAN": -2.6, "PBEsol": -2.16}, "principal_values_in_HSE06_MHz": [-19.3, -13.1, -9.6], "axis_of_b_in_HSE06": "-0.30 0.79 0.54", "quadrupole_coupling_eQVzz/h_MHz": {"HSE06": 4.17, "DD-PBE0": 4.18, "r²SCAN": 3.89, "PBEsol": 3.71}, "η_in_HSE06": 0.78}, {"nucleus": "¹⁷O", "count": 1, "place_Å": "-1.93 -1.46 -0.31", "from_the_nearest_atom_with_the_most_spin_Å": 1.96, "neighbours": "2 Ga at 1.84 Å and 1 Fe at 1.96 Å", "spin_on_each_atom": {"HSE06": 0.111, "DD-PBE0": 0.11, "r²SCAN": 0.129, "PBEsol": 0.151}, "spin_in_its_sphere_in_HSE06": {"s": 0.009, "p": 0.085}, "isotropic_a_MHz": {"HSE06": -15.6, "DD-PBE0": -15.6, "r²SCAN": -17.9, "PBEsol": -16.5}, "core's_part_of_a_in_HSE06_MHz": 2.75, "axial_b_MHz": {"HSE06": -1.83, "DD-PBE0": -1.85, "r²SCAN": -1.71, "PBEsol": -1.31}, "principal_values_in_HSE06_MHz": [-19.3, -15.2, -12.3], "axis_of_b_in_HSE06": "0.98 -0.03 0.18", "quadrupole_coupling_eQVzz/h_MHz": {"HSE06": 6.0, "DD-PBE0": 6.0, "r²SCAN": 5.7, "PBEsol": 5.49}, "η_in_HSE06": 0.15}, {"nucleus": "¹⁷O", "count": 1, "place_Å": "-0.14 -3.03 1.46", "from_the_nearest_atom_with_the_most_spin_Å": 2.05, "neighbours": "3 Ga at 1.87 to 2.09 Å and 1 Fe at 2.05 Å", "spin_on_each_atom": {"HSE06": 0.091, "DD-PBE0": 0.09, "r²SCAN": 0.102, "PBEsol": 0.111}, "spin_in_its_sphere_in_HSE06": {"s": 0.006, "p": 0.072}, "isotropic_a_MHz": {"HSE06": -10.7, "DD-PBE0": -10.7, "r²SCAN": -12.3, "PBEsol": -10.8}, "core's_part_of_a_in_HSE06_MHz": 2.38, "axial_b_MHz": {"HSE06": -2.91, "DD-PBE0": -2.9, "r²SCAN": -3.05, "PBEsol": -2.9}, "principal_values_in_HSE06_MHz": [-16.5, -7.86, -7.64], "axis_of_b_in_HSE06": "0.00 0.76 -0.65", "quadrupole_coupling_eQVzz/h_MHz": {"HSE06": -2.55, "DD-PBE0": -2.54, "r²SCAN": -2.46, "PBEsol": -2.51}, "η_in_HSE06": 0.29}, {"nucleus": "¹⁷O", "count": 1, "place_Å": "0.37 -0.03 -1.21", "from_the_nearest_atom_with_the_most_spin_Å": 2.01, "neighbours": "1 Ga at 1.85 Å, 1 Fe at 2.01 Å and 1 Zr at 2.01 Å", "spin_on_each_atom": {"HSE06": 0.102, "DD-PBE0": 0.101, "r²SCAN": 0.115, "PBEsol": 0.129}, "spin_in_its_sphere_in_HSE06": {"s": 0.007, "p": 0.078}, "isotropic_a_MHz": {"HSE06": -12.0, "DD-PBE0": -12.0, "r²SCAN": -13.8, "PBEsol": -12.1}, "core's_part_of_a_in_HSE06_MHz": 2.58, "axial_b_MHz": {"HSE06": -2.16, "DD-PBE0": -2.17, "r²SCAN": -2.14, "PBEsol": -1.83}, "principal_values_in_HSE06_MHz": [-16.3, -10.4, -9.27], "axis_of_b_in_HSE06": "0.22 0.81 -0.55", "quadrupole_coupling_eQVzz/h_MHz": {"HSE06": -3.75, "DD-PBE0": -3.74, "r²SCAN": -3.64, "PBEsol": -3.68}, "η_in_HSE06": 0.45}, {"nucleus": "¹⁷O", "count": 1, "place_Å": "1.92 -1.46 0.74", "from_the_nearest_atom_with_the_most_spin_Å": 2.05, "neighbours": "3 Ga at 1.87 to 2.10 Å and 1 Fe at 2.05 Å", "spin_on_each_atom": {"HSE06": 0.089, "DD-PBE0": 0.087, "r²SCAN": 0.099, "PBEsol": 0.107}, "spin_in_its_sphere_in_HSE06": {"s": 0.006, "p": 0.07}, "isotropic_a_MHz": {"HSE06": -9.96, "DD-PBE0": -9.97, "r²SCAN": -11.4, "PBEsol": -9.9}, "core's_part_of_a_in_HSE06_MHz": 2.35, "axial_b_MHz": {"HSE06": -2.94, "DD-PBE0": -2.93, "r²SCAN": -3.09, "PBEsol": -2.99}, "principal_values_in_HSE06_MHz": [-15.8, -7.14, -6.91], "axis_of_b_in_HSE06": "0.92 0.04 0.40", "quadrupole_coupling_eQVzz/h_MHz": {"HSE06": -2.58, "DD-PBE0": -2.57, "r²SCAN": -2.49, "PBEsol": -2.54}, "η_in_HSE06": 0.34}, {"nucleus": "⁶⁹Ga", "count": 1, "place_Å": "-0.10 -3.02 -2.92", "from_the_nearest_atom_with_the_most_spin_Å": 3.29, "neighbours": "4 O at 1.83 to 1.86 Å", "spin_on_each_atom": {"HSE06": 0.006, "DD-PBE0": 0.006, "r²SCAN": 0.007, "PBEsol": 0.01}, "spin_in_its_sphere_in_HSE06": {"s": 0.002, "p": 0.003, "d": 0.003}, "isotropic_a_MHz": {"HSE06": 5.39, "DD-PBE0": 5.25, "r²SCAN": 6.86, "PBEsol": 9.66}, "axial_b_MHz": {"HSE06": 0.83, "DD-PBE0": 0.82, "r²SCAN": 0.88, "PBEsol": 1.01}, "principal_values_in_HSE06_MHz": [7.05, 4.86, 4.27], "axis_of_b_in_HSE06": "0.24 0.05 0.97", "quadrupole_coupling_eQVzz/h_MHz": {"HSE06": 13.6, "DD-PBE0": 13.6, "r²SCAN": 13.3, "PBEsol": 13.3}, "η_in_HSE06": 0.65}], "agreement_between_methods": {"about": "Each is against HSE06. The overlap is 1 − Σ|s − s′|/Σ(|s| + |s′|) over all atoms, and is 1 where their spins are the same. The counts and the mean are over the shells above that have a principal value of 5 MHz or more in HSE06, and the mean is of the changes' sizes, in the principal value whose axis lies nearest to that of HSE06's largest. DD-PBE0 has nearly HSE06's share of exact exchange in this host, so their agreement is little test.", "DD-PBE0": {"overlap_of_the_atoms'_spins": 1.0, "shells_with_the_same_sign_of_a": "7 of 7", "same_strongest_shell": true, "mean_change_in_the_largest_principal_value_percent": 1}, "r²SCAN": {"overlap_of_the_atoms'_spins": 0.98, "shells_with_the_same_sign_of_a": "7 of 7", "same_strongest_shell": false, "mean_change_in_the_largest_principal_value_percent": 14}, "PBEsol": {"overlap_of_the_atoms'_spins": 0.95, "shells_with_the_same_sign_of_a": "7 of 7", "same_strongest_shell": false, "mean_change_in_the_largest_principal_value_percent": 14}}, "host_crystal": {"space_group": "C2/m", "primitive_cell_Å": ["0.0000 3.0398 0.0000", "-1.3888 0.0000 5.6410", "6.1283 -1.5199 0.0022"], "supercell_matrix": [[-2, -2, -1], [-4, 1, 0], [1, -1, -2]], "nearest_image_Å": 12.6}, "run_times": ["a rough start in PBEsol or PBEsol+U, an HSE06 relaxation, and the couplings in HSE06 and then in the three other methods, in VASP (170 atoms): 10,718 s on 32 vCPUs (AMD EPYC)."]}